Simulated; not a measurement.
{"title": "The residual resistivity of Al8Mo3 (space group C2/m) with Mo on sites of Al, 6.1 for each 100 of all its sites, which is 8% of its Al sites: a null result", "composition, at.%": {"Al": 66.7, "Mo": 33.3}, "the perfect crystal": "Al8Mo3 (space group C2/m), C2/m (12)", "series": ["The residual resistivity of Al8Mo3 (space group C2/m) with Mo on sites of Al", "The residual resistivity of Al8Mo3 (space group C2/m) with defects, about 6 for each 100 of all the crystal's sites", "The residual resistivity of aluminides with the other element on sites of Al, about 6 for each 100 of all the crystal's sites"], "method": "The Kubo–Greenwood formula, summed by our own script on the levels and velocities of plane-wave PAW DFT in VASP 6.6.1, in r²SCAN, PBEsol and LDA, all on structures that PBEsol relaxed at 400 eV on 2×2×2 k-points. Each method has one self-consistent run on each cell, on 8 other inequivalent k-points, at 400 eV, with a Gaussian smearing of 0.1 eV and the PBE PAW datasets Al and Mo. The runs have no spin, and no moments were tried. A periodic cell conducts perfectly by itself, so each one's conductivity, as a mean over directions, was summed with an added scattering rate η of 0.1 to 0.5 eV (a Lorentzian's half width), and fitted to 1/(ρ + aη) + cη. The result is the cells' mean ρ, and the extrapolation is our own. The atoms are at rest, so it leaves out phonons, as well as grain boundaries, surfaces, spin–orbit coupling and localisation beyond the cell.", "structures found by": "Three supercells of different shapes each had 144 Al and 54 Mo sites. In each, 12 random Al atoms were replaced by Mo. Each cell was shaken and relaxed on the learned potential PET-MAD, and PBEsol then relaxed its atoms and its cell. The disorder is frozen in, and wasn't annealed. We didn't calculate whether the crystal would hold so much, or would hold it in this form, so a real film may instead have other defects, clusters or a second phase.", "our tests": "We compared about 680 of our results with about 3 defects for each 100 sites, in PBEsol, with the dilute limit by another method and program, which they needn't match exactly. In hosts with ample carriers, about 530 defects with no spin gave a median of 0.99 times that limit, with four fifths between 0.78 and 1.22 times, and all between 0.3 and 2.5. Another 70 weak scatterers, whose limit is under 5 µΩ·cm, gave 0.8 to 2.3 times, and 34 that were run with spin 0.2 to 1.9. In semimetals and other hosts with few carriers, 46 gave 0.1 to 3.3 times. That leaves out the cases that we call unresolved and ten whose guests lay in another place, and no larger amount was compared. The functionals share these errors, so their spread is no bound on them.", "lab check": "This method narrowly passed its lab check on crystals. r²SCAN (or PBEsol, for three with moments) was off by a factor of 1.32 on average, where our limit for passing is 1.35, against the measured residual resistivities of 21 crystals with 2 to 26% of vacancies or solutes. It gave 0.6 to 1.3 times the measured value, but 3.5 times for one nitride whose perfect crystal is unstable. It put in the right order all ten pairs that differ only in amount, and whose measured values differ by over 20%. None had interstitials or exchanged atoms, and none was of NiAl, TiN, Ru, Mo, Rh or Ir.", "results": {"r²SCAN": {"the residual resistivity, in µΩ·cm": null, "what the fit gave, which isn't to be taken as the resistivity, µΩ·cm": 690, "the same for the perfect crystal, which should give zero, µΩ·cm": 695.0, "states at the Fermi level, per eV and atom": 0.29, "the perfect crystal's states there": 0.04}, "PBEsol": {"the residual resistivity, in µΩ·cm": null, "what the fit gave, which isn't to be taken as the resistivity, µΩ·cm": 581, "the same for the perfect crystal, which should give zero, µΩ·cm": 862.9, "states at the Fermi level, per eV and atom": 0.34, "the perfect crystal's states there": 0.046}, "LDA": {"the residual resistivity, in µΩ·cm": null, "what the fit gave, which isn't to be taken as the resistivity, µΩ·cm": 571, "the same for the perfect crystal, which should give zero, µΩ·cm": 860.9, "states at the Fermi level, per eV and atom": 0.34, "the perfect crystal's states there": 0.046}}, "each element's rough share of the states at the Fermi level within the atoms' spheres, in r²SCAN, %": {"Al": 7, "Mo": 93}, "the relaxed cells, in PBEsol": {"density, g/cm³": 5.56, "the perfect crystal's density, g/cm³": 5.13, "swelling over the perfect crystal with as many sites, % by volume (unsure by 0.5 points or more)": 0.7, "the largest principal strain of any cell against the perfect crystal, at equal volumes, % (unsure by up to 2 points)": 2.1, "rms move of the atoms from their sites, Å": 0.13, "shortest and typical distance from an atom of the first element to the nearest of the second, Å": {"Mo–Mo": [2.46, 2.74], "Mo–Al": [2.52, 2.59], "Al–Al": [2.61, 2.67]}}, "the first cell": {"vectors, Å": [[-2.586, -8.918, -9.924], [-13.868, 5.368, 0.161], [2.016, 10.71, -9.985]], "atoms, Å": [["Al", -13.72, 3.57, -10.81], ["Al", -8.0, 3.74, -18.82], ["Al", -10.58, 3.67, -17.79], ["Al", -11.05, 3.62, -11.67], ["Al", -8.38, 3.58, -12.57], ["Al", -12.11, 3.66, -14.26], ["Al", -9.59, 3.54, -15.17], ["Al", -5.34, 9.07, -9.01], ["Al", -8.02, 8.97, -8.11], ["Al", -11.08, -0.08, -11.74], ["Al", -10.72, 8.86, -7.08], ["Al", -8.37, -0.04, -12.61], ["Al", -9.52, 8.8, -4.47], ["Al", -6.95, 8.9, -5.31], ["Al", -9.1, 1.75, -10.78], ["Al", -3.25, 1.91, -18.97], ["Al", -5.97, 2.01, -18.05], ["Al", -6.46, 1.77, -11.6], ["Al", -8.7, 1.83, -17.03], ["Al", -3.75, 1.85, -12.55], ["Al", -7.53, 1.78, -14.38], ["Al", -4.97, 1.86, -15.24], ["Al", -11.17, 5.2, -0.78], ["Al", -5.31, 5.32, -8.93], ["Al", -7.84, 5.32, -8.04], ["Al", -8.43, 4.99, -1.76], ["Al", -10.64, 5.34, -7.2], ["Al", -5.74, 5.29, -2.79], ["Al", -9.44, 5.31, -4.53], ["Al", -6.9, 5.51, -5.4], ["Al", -9.13, -1.93, -10.83], ["Al", -0.75, 7.19, -8.9], ["Al", -3.39, 7.26, -8.1], ["Al", -6.44, -1.84, -11.77], ["Al", -6.07, 7.26, -7.21], ["Al", -3.72, -1.73, -12.71], ["Al", -7.46, -1.7, -14.46], ["Al", -4.88, -1.59, -15.33], ["Al", -4.49, -0.04, -10.77], ["Al", -12.6, 5.36, -18.76], ["Al", -1.27, 0.12, -17.97], ["Al", -1.84, 0.06, -11.75], ["Al", -4.07, 0.17, -17.13], ["Al", -13.0, 5.48, -12.52], ["Al", -2.91, 0.16, -14.48], ["Al", -14.22, 5.63, -15.18], ["Al", -9.11, 12.53, -10.61], ["Al", -5.27, 1.78, -8.98], ["Al", -7.82, 1.76, -8.08], ["Al", -8.52, 1.98, -1.73], ["Al", -10.65, 1.7, -7.19], ["Al", -5.72, 1.75, -2.79], ["Al", -9.39, 1.71, -4.6], ["Al", -6.88, 1.54, -5.42], ["Al", -0.74, 3.61, -9.02], ["Al", -3.27, 3.54, -7.96], ["Al", -3.81, 3.5, -1.93], ["Al", -1.07, 3.5, -2.82], ["Al", -4.8, 3.52, -4.54], ["Al", -9.13, 5.39, -10.73], ["Al", -5.3, -5.3, -9.05], ["Al", -6.04, 5.39, -18.08], ["Al", -6.49, 5.4, -11.57], ["Al", -3.86, 5.39, -12.61], ["Al", -7.54, 5.44, -14.25], ["Al", -4.97, 5.38, -15.18], ["Al", -4.42, -3.61, -10.95], ["Al", -10.03, 10.84, -8.79], ["Al", -12.58, 10.74, -7.81], ["Al", -1.74, -3.56, -11.85], ["Al", -1.48, 5.4, -7.1], ["Al", -12.93, 1.78, -12.64], ["Al", -0.3, 5.43, -4.61], ["Al", -11.59, 10.61, -5.23], ["Al", -9.19, 9.17, -10.7], ["Al", -5.29, -1.97, -9.07], ["Al", -7.97, -2.01, -8.16], ["Al", -6.63, 9.14, -11.66], ["Al", -10.68, -1.8, -7.2], ["Al", -3.8, 8.95, -12.55], ["Al", -7.45, 9.04, -14.37], ["Al", -6.96, -1.78, -5.31], ["Al", -4.56, 10.88, -10.8], ["Al", -0.68, -0.13, -9.12], ["Al", -3.24, -0.24, -8.15], ["Al", -3.84, 0.0, -1.75], ["Al", -6.06, -0.17, -7.28], ["Al", -1.13, -0.14, -2.66], ["Al", -4.92, -0.15, -4.52], ["Al", -2.39, -0.25, -5.46], ["Al", -1.84, 1.79, -0.91], ["Al", -9.93, 7.18, -8.99], ["Al", -12.63, 7.11, -8.07], ["Al", -13.02, 7.04, -1.68], ["Al", -1.46, 1.63, -7.25], ["Al", -10.34, 6.96, -2.66], ["Al", -0.25, 1.54, -4.59], ["Al", -11.52, 7.01, -5.29], ["Al", -4.48, 3.6, -10.73], ["Al", -14.56, -1.71, -9.0], ["Al", -4.11, 3.68, -17.11], ["Al", -13.0, 9.07, -12.41], ["Al", -2.98, 3.58, -14.41], ["Al", -0.38, 3.62, -15.36], ["Al", -4.57, 7.2, -10.71], ["Al", -14.53, 1.74, -9.0], ["Al", -3.18, -3.72, -8.13], ["Al", -1.88, 7.03, -11.6], ["Al", -6.14, -3.63, -7.09], ["Al", -2.99, 7.22, -14.45], ["Al", -2.38, -3.54, -5.42], ["Al", 0.08, 8.86, -10.75], ["Al", -9.91, 3.53, -8.99], ["Al", -12.56, 3.42, -8.16], ["Al", -11.21, 14.03, -11.58], ["Al", -10.45, 3.43, -2.74], ["Al", -14.19, 3.56, -4.44], ["Al", -11.43, 3.61, -5.38], ["Al", -13.81, 7.24, -10.65], ["Al", -9.98, -3.71, -8.97], ["Al", -10.58, 7.29, -17.99], ["Al", -11.09, 7.26, -11.56], ["Al", -13.35, 7.38, -17.08], ["Al", -8.4, 7.26, -12.5], ["Al", -12.18, 7.31, -14.3], ["Al", -9.56, 7.37, -15.15], ["Al", 0.12, 5.46, -10.73], ["Al", -9.87, -0.07, -9.06], ["Al", -12.62, -0.02, -8.19], ["Al", -11.15, 11.03, -11.52], ["Al", -12.21, 10.73, -14.36], ["Al", -11.45, -0.07, -5.34], ["Mo", -13.16, 3.65, -16.61], ["Mo", -11.96, 12.54, -9.5], ["Mo", -14.85, 3.66, -13.34], ["Mo", -6.88, 3.68, -16.25], ["Mo", -13.67, -0.03, -10.82], ["Mo", -11.87, 8.99, -9.72], ["Mo", -14.77, -0.08, -13.23], ["Mo", -4.19, 9.04, -6.5], ["Mo", -7.26, 10.82, -9.74], ["Mo", -10.27, 1.79, -13.29], ["Mo", -2.21, 1.96, -16.43], ["Mo", -11.82, 5.36, -9.89], ["Mo", -12.31, 5.21, -3.32], ["Mo", -4.19, 5.42, -6.47], ["Mo", -7.25, 7.2, -9.86], ["Mo", -10.25, -1.86, -13.3], ["Mo", 0.39, 7.27, -6.48], ["Mo", -2.66, 9.02, -9.88], ["Mo", -5.65, 0.04, -13.28], ["Mo", -11.51, 5.56, -16.26], ["Mo", -11.78, 1.75, -10.06], ["Mo", -12.39, 1.81, -3.62], ["Mo", -4.14, 1.62, -6.5], ["Mo", -6.43, 3.46, -0.86], ["Mo", -5.86, 3.52, -6.9], ["Mo", -2.14, 3.43, -5.34], ["Mo", -7.22, 3.56, -9.87], ["Mo", -7.46, 3.52, -3.71], ["Mo", 0.35, 3.44, -6.45], ["Mo", -8.66, 5.45, -16.75], ["Mo", -9.92, 5.38, -19.57], ["Mo", -10.28, 5.45, -13.28], ["Mo", -2.29, 5.37, -16.28], ["Mo", -2.69, 5.38, -9.72], ["Mo", -2.96, 5.31, -3.6], ["Mo", -8.86, 10.67, -6.37], ["Mo", -11.79, -1.87, -10.03], ["Mo", -10.29, 9.08, -13.21], ["Mo", -4.26, -1.91, -6.49], ["Mo", -7.2, -0.09, -9.91], ["Mo", -7.62, 0.04, -3.38], ["Mo", -13.35, 5.23, -6.46], ["Mo", -2.62, 1.76, -9.85], ["Mo", -2.95, 1.69, -3.58], ["Mo", -8.79, 7.14, -6.51], ["Mo", -3.34, -6.8, -8.11], ["Mo", -1.86, 3.85, -11.71], ["Mo", -4.58, 1.86, -0.1], ["Mo", -5.73, 3.6, -13.22], ["Mo", -11.39, 9.05, -16.24], ["Mo", 0.71, 7.14, -12.74], ["Mo", -7.17, -3.69, -10.11], ["Mo", -5.71, 7.2, -13.2], ["Mo", -13.26, 1.73, -6.26], ["Mo", -1.21, -1.97, -7.19], ["Mo", -2.56, -1.84, -10.1], ["Mo", -3.1, -1.86, -3.34], ["Mo", -8.78, 3.53, -6.48], ["Mo", -13.87, 5.36, 0.13], ["Mo", -1.03, 1.92, -13.34], ["Mo", -6.86, 7.14, -16.24], ["Mo", -15.19, -0.01, -7.02], ["Mo", -8.58, 11.0, -12.71], ["Mo", -2.52, -5.35, -10.18], ["Mo", -1.03, 5.38, -13.47], ["Mo", -8.76, -0.1, -6.58]]}, "notes_on_the_results": {"doubts": ["This method couldn't resolve the resistivity, so none is given. The perfect crystal should give zero, but on average over the functionals it gives over half as much as these cells, as the fit can take low transitions between a crystal's own bands for scattering."]}, "run_times": ["relaxations with the learned potential PET-MAD, and not DFT, 4 runs (198 atoms): 48 to 169 s each on 4 vCPUs (AMD EPYC).", "PBEsol relaxation, in VASP, 4 runs (198 atoms): 949 to 2,541 s each on 32 vCPUs (AMD EPYC, Intel Xeon).", "r²SCAN single point with optical matrix elements, in VASP, 6 runs (198 atoms): 1,220 to 2,082 s each on 32 vCPUs (AMD EPYC, Intel Xeon).", "PBEsol single point with optical matrix elements, in VASP, 6 runs (198 atoms): 520 to 1,463 s each on 32 vCPUs (AMD EPYC, Intel Xeon).", "LDA single point with optical matrix elements, in VASP, 6 runs (198 atoms): 703 to 1,426 s each on 32 vCPUs (AMD EPYC)."]}